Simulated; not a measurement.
{"formula": "CaVO3", "space_group": "C2/c", "property": "band gap", "method": {"name": "HSE06, without phonons or spin–orbit coupling", "program": "dft", "known_error": "In our tests on seven magnetic oxides of Ti or V, HSE06's gap was 0.9 to 2.2 eV wider than the measured one."}, "notes": ["Those differ slightly, which adds to the error of any difference between the runs, and can by itself fail a check.", "Whether the gap is direct is judged in the zone of the magnetic cell, which is twice as large as the crystal's primitive cell and folds its bands.", "HSE06 can hold up moments and open a false gap in a compound that is really a metal, as many with one d electron or a mixed valence are.", "The remaining notes are on the crystal's structure and ground state.", "r²SCAN+U can choose the wrong magnetic order, or give one to a crystal that really has none.", "A U can give moments to a compound with one d electron that really has none, as it does the metal SrVO₃, and VO₂, whose ions really pair.", "With a U, an order of the d orbitals can distort a crystal far more than it really does."], "caution": "The crystal's structure or ground state is in some doubt; see the notes after the results.", "values": {"band_gap_eV": 1.6, "gap_type": "indirect, but nearly direct", "least_direct_gap_eV": 1.62, "sizes_of_the_largest_moments_within_atomic_spheres_μB": {"V": 0.76}}, "structure": {"cell": {"a": 9.351, "b": 5.31, "c": 5.215, "beta": 123.67}, "sites": [["Ca", "4e", 0, 0.2411, 0.25], ["V", "4c", 0.25, 0.25, 0], ["O", "4e", 0, 0.791, 0.25], ["O", "8f", 0.2335, 0.4425, 0.6896]], "relaxed_in": "r²SCAN+U (U = 1 eV on V)", "starting_structure": "a calculated one from the Open Quantum Materials Database"}, "ground_state": {"method": "r²SCAN+U", "program": "dft", "energy_above_hull_meV_per_atom": 11, "band_gap_eV": 0.21, "magnetic_order": "antiferromagnetic"}, "notes_on_the_results": {"notes": ["The remaining notes are on the crystal's structure and ground state.", "The starting structure has space group R-3c with 10 atoms in the primitive cell.", "The crystal lies 11 meV per atom above another structure of this formula, one from the Materials Project in space group P2_1/c.", "The search for the ground state also went on from the structure and moments of another calculation of this crystal, which had ended lower than its usual starts, and whose times aren't counted here. That calculation began from its own structure, in space group C2/c, which may have been a measured one."]}, "run_times": {"this_property": ["HSE06 single point with band energies, 2 runs (20 atoms, 36 k-points, spin-polarised): 49 s (bands at 5 k-points) and 61 s (bands at 9 k-points) on 16 vCPUs (Intel Xeon).", "PBEsol+U single point (20 atoms, 12 k-points, spin-polarised): 20 s on 4 vCPUs (Intel Xeon).", "PBEsol+U single point (20 atoms, 12 k-points, spin-polarised): 6 s on 16 vCPUs (Intel Xeon).", "PBEsol+U search for the lowest filling of the orbitals (20 atoms, 12 k-points, spin-polarised, light settings): 2.5 min on 4 vCPUs (Intel Xeon).", "HSE06 single point with band energies (20 atoms, 36 k-points, bands at 9 k-points, spin-polarised): 9.4 min on 16 vCPUs (Intel Xeon).", "Together these used 3.2 vCPU-hours."]}}